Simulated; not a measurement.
{"formula": "LiSmEu2O4", "space_group": "Pnma", "property": "relaxed structure and formation energy", "method": {"name": "r²SCAN", "program": "our DFT code", "known_error": "On compounds of trivalent lanthanides with 4f in the core in our tests, it missed measured volumes by 1.5% and five formation enthalpies by 0.1 eV per atom on average. Its competing phases and elements may have used one too. Put on one zero, their energies agreed within 0.13 meV per atom in nine of ten, but about one magnetic run in fifty ended in another state."}, "notes": ["A learned potential took the relaxation's first steps, and DFT finished it. No distortion of lower symmetry was looked for, except any that an order of spins or orbitals brings, so the crystal may be unstable against one.", "The hull is built from a list of measured and predicted phases of these elements, in the same method. Most of those were relaxed by a learned potential and then loosely by DFT, which in a few left the potential's cell as it was.", "The states at the Fermi level are averaged over about 0.1 eV.", "A label such as Eu1 counts that element's sites, in the structure's order.", "Our list of phases has no other structure of this formula, so none was compared.", "Sm is calculated as trivalent, with its 4f electrons held in the core, so their moment and levels are left out. Its PAW file is pslibrary's, regenerated with an added f projector that was set by agreement with VASP.", "r²SCAN can choose the wrong magnetic order in a metal."], "caution": "Some of these results are doubtful; see the notes after them.", "structure": {"cell": {"a": 11.442, "b": 3.456, "c": 11.514}, "sites": [["Li", "4c", 0.152, 0.25, 0.09], ["Sm", "4c", 0.3604, 0.25, 0.7958], ["Eu", "4c", 0.1354, 0.25, 0.575], ["Eu", "4c", 0.4015, 0.25, 0.3841], ["O", "4c", 0.0232, 0.25, 0.374], ["O", "4c", 0.2424, 0.25, 0.9566], ["O", "4c", 0.2601, 0.25, 0.2177], ["O", "4c", 0.4391, 0.25, 0.6062]], "relaxed_in": "r²SCAN", "before_relaxation": {"source": "a calculated one from the Materials Project", "space_group": "Pnma", "cell": {"a": 11.595, "b": 3.498, "c": 11.698}, "sites": [["Li", "4c", 0.1526, 0.25, 0.0905], ["Sm", "4c", 0.3598, 0.25, 0.796], ["Eu", "4c", 0.135, 0.25, 0.5747], ["Eu", "4c", 0.4019, 0.25, 0.3856], ["O", "4c", 0.0254, 0.25, 0.3731], ["O", "4c", 0.2431, 0.25, 0.9566], ["O", "4c", 0.2603, 0.25, 0.2197], ["O", "4c", 0.4404, 0.25, 0.6083]]}}, "values": {"formation_energy_eV_per_atom": -3.039, "energy_above_hull_meV_per_atom": 18, "band_gap_eV": 0.0, "states_at_fermi_level_per_eV_per_atom": 0.15, "unenhanced_sommerfeld_coefficient_mJ_per_K2_per_mol_of_atoms": 0.35, "density_g_per_cm3": 7.66, "volume_Å3_per_atom": 14.23, "magnetic_order_without_the_4f_moments_of_Sm": "ferromagnetic", "kind_of_order_is_decided_in_this_method": false, "net_moment_without_the_4f_moments_of_Sm_μB_per_formula_unit": 14.0, "dimensions_of_bonding": 3, "is_polar": false, "nearest_neighbours_Å": {"Li–O": 1.85, "Sm–O": 2.29, "Eu–O": 2.51}, "neighbours": {"Li": "4 O (1 at 1.85, 1 at 1.92 and 2 at 2.03 Å) [LiO₄ tetrahedron, angles 105 to 117°]", "Sm": "6 O (1 at 2.29, 3 at 2.36 and 2 at 2.39 Å) [SmO₆ octahedron, angles 83 to 98°]", "Eu1": "7 O at 2.57 to 2.67 Å [1 more O at 3.49 Å]", "Eu2": "7 O (6 at 2.51 to 2.59 and 1 at 3.28 Å) and 3 Li (1 at 2.88 and 2 at 3.00 Å)", "O1": "2 Sm at 2.36 Å and 4 Eu (2 at 2.57, 1 at 2.65 and 1 at 3.28 Å)", "O2": "1 Li at 1.85 Å, 1 Sm at 2.29 Å and 4 Eu (2 at 2.53 and 2 at 2.61 Å)", "O3": "1 Li at 1.92 Å, 2 Sm at 2.39 Å and 3 Eu (1 at 2.51 and 2 at 2.67 Å)", "O4": "2 Li at 2.03 Å (117° apart), 1 Sm at 2.36 Å and 3 Eu (2 at 2.51 and 1 at 2.59 Å)"}, "shortest_distances_of_other_pairs_Å": {"Li–Sm": 2.94, "Li–Li": 3.46, "Sm–Sm": 3.46, "Eu–Eu": 3.46, "Sm–Eu": 3.48}, "lowest_mixture_of_other_formulas": [{"formula": "EuO", "space_group": "Fm-3m", "share_of_atoms": 0.5, "formation_energy_eV_per_atom": -3.03, "structure_is_from": "the Materials Project"}, {"formula": "LiSmO2", "space_group": "P2_1/c", "share_of_atoms": 0.5, "formation_energy_eV_per_atom": -3.084, "structure_is_from": "the Materials Project"}], "energy_above_that_mixture_meV_per_atom": 18}, "notes_on_the_results": {"notes": ["Through its 4 O, Li shares edges with 2 Sm and 5 Eu, and corners with 2 Li (Li–O–Li 117°), 1 Sm and 3 Eu. Through its 6 O, Sm shares edges with 2 Li, 2 Sm and 8 Eu, and corners with 1 Li and 5 Eu. Through its 7 O, Eu1 shares faces with 2 Eu, edges with 2 Li, 4 Sm and 5 Eu, and corners with 4 Sm and 3 Eu. Through its 7 O, Eu2 shares edges with 3 Li, 4 Sm and 7 Eu, and corners with 3 Li, 1 Sm and 3 Eu.", "The formation energy is relative to bcc Li, rhombohedral Sm, distorted bcc Eu (antiferromagnetic in r²SCAN) and O₂ molecules.", "The relaxed crystal is itself among the listed phases, one from the Materials Project, and the Materials Project or the COD lists a sample in its space group.", "Holding 4f in the core leaves false steps in formation energy from one lanthanide to the next. In our tests against measurement, and relative to La₂O₃, the sesquioxides in plain r²SCAN are bound too weakly by 0.4 eV for each Pr, 0.25 for Nd and 0.1 for Sm, and too strongly by up to 0.1 for Tb to Er and 0.2 for Tm. Gd's and Lu's, with 4f in the valence, are 0.15 and 0.2 too weak on that scale. The steps are smaller in alloys. The energy above the hull mostly cancels these steps. r²SCAN can make the volume of a compound of divalent Eu 5% too small. A frozen 4f shell overstates the lanthanides' contraction.", "The magnetic order is undecided, since the lowest states are too close to rank with confidence.", "It has no gap, as the valence and conduction bands overlap, by at least 0.06 eV. r²SCAN puts europium's filled 4f states too high, which often closes a gap, and then makes its magnetic order unreliable. In that functional the crystal's electrons nearly fill whole bands, so the real one may well be a semiconductor."]}, "run_times": {"relaxation_and_ground_state": ["The learned potential PET-OMat, first guess at the structure, which DFT may not use (32 atoms): 7 s on 4 vCPUs (Intel Xeon).", "Our DFT code, r²SCAN single point (32 atoms, 24 k-points, spin-polarised): 47 s on 4 vCPUs (AMD EPYC).", "Our DFT code, r²SCAN single point, 58 runs (spin-polarised): from 19 s (32 atoms, 56 k-points, light settings) to 2.0 min (32 atoms, 180 k-points) on 16 vCPUs (AMD EPYC), summing to 48 min.", "Our DFT code, r²SCAN relaxation (32 atoms, 108 k-points, spin-polarised, 5 steps): 54 s on 16 vCPUs (AMD EPYC).", "Our DFT code, r²SCAN single point with band energies, 2 runs (32 atoms, 180 k-points, spin-polarised): 51 s (bands at 4 k-points) and 2.1 min (bands at 107 k-points) on 16 vCPUs (AMD EPYC).", "Together these used 14 vCPU-hours."]}}